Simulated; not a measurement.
{"material": "amorphous SiO₂/largely crystalline HfO₂ with an oxide layer of 50% Nd and 50% Sc", "family": "dipole layers between amorphous silica and largely crystalline hafnia", "design": {"dopant": "Sc", "codopant": "Nd", "share": 50}, "added_cations_1e14_per_cm2": {"Nd": 3.63, "Sc": 3.63}, "method": "Learned potentials made this structure. NEP89 quenched the two films, and PET-MAD relaxed them, and then, with every mass set to 25 u, melted the middle of the stack at 5000 K, held it at 3200 K for 4.5 ps, cooled it to 1400 K in 9 ps and then to 100 K, and relaxed it. r²SCAN in our DFT code at 500 eV (PAW, Γ point, dipole correction) then relaxed it for up to 12 steps, towards 0.12 eV/Å. Atoms tagged 0 stayed where the potentials put them, and those tagged 2 moved as one body. The undoped stacks' and crystalline oxides' values were calculated beforehand in our DFT code, with the same PAW files. A threshold shift is the vacuum step of a blank, which is the same stack with a layer of HfO₂, less this stack's. The learned potential is poor for open 4f shells, so it melted La in place of Nd, and only the DFT relaxation tells the two apart. There Nd is trivalent, with its 4f electrons held in the core, so their levels are left out of the gap.", "check_against_measurements": "This method missed its check: for six elements, differences between mean shifts were 0.32 V off, where 0.25 was allowed and predicting no change gives 0.44. That supports a large change's direction, and not its size. The other quantities are unchecked. No measured shift was compared for Nd. Measured with Sc alone, in other stacks: −0.05 V for a whole film of its oxide, with fixed charge taken out (Adachi et al., ECS Transactions 11(4), 157, 2007).", "limits": "There is no silicon channel, gate metal or fixed charge, and the layer was put at the interface by hand. The potentials have no explicit long-range electrostatics. PET-MAD's energies favour large dipoles more than r²SCAN's do, so it probably exaggerates differences between layers. The slab's free faces can set its gap. The melt's height is fixed by an assumed volume for each oxide, which the added thickness mostly repeats.", "note": "This is one small glass. Its step scatters from glass to glass by 0.6 to 1.2 V, depending on the layer, so only the mean of many is a prediction. A state's shares are as our DFT code divides it among the atoms, and another division would give other shares.", "caution": "Some of these results are doubtful; see the notes after them.", "zero_of_the_shifts": "The blank only adds HfO₂ to HfO₂, which should shift nothing, yet its vacuum step lies 0.26 ± 0.05 V from that of the stack with no layer, for an unknown cause. So the zero of these shifts is unsure by about that much, and those from the blank were mostly more negative than the measured ones.", "threshold_shift_of_all_cells_V": {"mean": -0.433, "standard_error": 0.063, "cells": 128, "mean_from_the_stack_with_no_layer": -0.168}, "r2SCAN": {"vacuum_step_hafnia_less_silica_eV": -0.859, "slab_gap_eV": 4.252, "highest_filled_state_shares": {"O": 0.95, "Si": 0.0, "Hf": 0.04, "Nd": 0.0, "Sc": 0.0}, "lowest_empty_state_shares": {"O": 0.41, "Si": 0.01, "Hf": 0.07, "Nd": 0.24, "Sc": 0.27}, "threshold_shift_V": -0.759, "largest_force_left_eV_per_angstrom": 0.246, "dopants": {"Nd": {"effective_coordination_number": 5.65, "oxygen_bond_angstrom": 2.401, "share_of_its_oxygens_on_Si": 0.37, "share_of_its_oxygens_on_Hf": 0.53}, "Sc": {"effective_coordination_number": 4.45, "oxygen_bond_angstrom": 2.045, "share_of_its_oxygens_on_Si": 0.47, "share_of_its_oxygens_on_Hf": 0.58}}, "Si_O_Si_bridges": 41, "oxygens_on_one_Si": 14, "O_O_bonds": 0}, "structure_from_the_learned_potentials": {"cell_angstrom": [10.5, 10.5, 29.0], "elements": "O O O O O O Si Si O Si Si O Si Si O O O Si O O O O O Si O Si O O O O O O Si O O Si Si Si O Si O O O O Si O O O Si O O Si Si Si O Si O O O Si O Si O O O Si O O O Si O O O Hf O Hf O O Hf O O O O O Hf Hf O O O O O O Hf O Hf O O O O Hf O O O O O O Hf Hf Hf Hf O O Hf O O O Hf Hf O O O Hf O O O Hf Hf Hf O Hf O O O Hf Hf O O Hf O O O O O Hf O Nd O O O O O O Sc O Sc Nd Nd O Nd Sc O Sc O O", "tags": "01001011010111000000111110000110010111011001010100001110001000111111111121122112221212221211211211112221111212112222212221212222212112111211211111111111111111111111", "positions_angstrom": [[6.141, 8.973, 7.341], [8.687, 5.191, 12.807], [9.391, 1.949, 9.101], [10.166, 5.298, 6.295], [1.044, 7.964, 10.044], [6.963, 2.756, 8.454], [8.325, 3.226, 9.232], [9.505, 1.182, 12.461], [1.742, 6.793, 5.523], [4.141, 10.415, 10.352], [8.683, 5.002, 6.901], [8.808, 0.351, 11.195], [7.924, 3.806, 12.368], [2.099, 1.5, 11.656], [5.403, 3.307, 6.496], [3.148, 7.397, 7.7], [1.824, 9.548, 8.024], [3.17, 6.574, 6.295], [3.683, 3.306, 8.474], [4.172, 9.455, 9.09], [4.376, 7.126, 12.603], [8.826, 2.557, 12.968], [6.474, 3.728, 13.001], [4.121, 2.873, 10.019], [2.329, 9.001, 12.325], [0.199, 6.823, 6.045], [8.494, 9.266, 6.617], [4.538, 7.1, 5.567], [6.724, 8.22, 5.046], [2.786, 2.823, 11.0], [2.975, 3.741, 16.123], [7.877, 6.436, 6.68], [0.592, 8.653, 8.611], [3.513, 5.756, 10.579], [10.077, 9.801, 9.095], [9.031, 0.417, 9.556], [1.239, 7.969, 11.668], [5.474, 7.934, 11.717], [7.638, 0.006, 8.855], [8.854, 5.819, 14.298], [4.232, 9.882, 14.184], [3.407, 5.007, 6.547], [8.854, 4.558, 8.475], [2.156, 6.893, 15.414], [5.357, 8.448, 5.984], [7.68, 5.207, 15.253], [4.016, 9.436, 6.326], [3.46, 4.764, 13.263], [8.147, 7.855, 5.835], [7.968, 3.675, 6.216], [6.979, 1.038, 6.508], [7.304, 10.127, 7.329], [3.277, 5.955, 12.21], [5.02, 5.537, 9.98], [2.655, 1.095, 13.14], [4.506, 4.257, 7.462], [0.11, 7.644, 7.447], [5.345, 5.358, 8.376], [6.847, 8.205, 12.471], [3.329, 9.028, 7.775], [9.567, 7.525, 5.067], [6.842, 2.643, 6.844], [8.056, 3.611, 10.759], [10.367, 8.252, 12.475], [4.816, 1.385, 10.112], [2.76, 9.965, 13.577], [5.222, 3.977, 10.503], [8.45, 2.753, 18.099], [5.832, 6.856, 10.485], [3.361, 7.498, 16.356], [0.488, 1.539, 11.885], [9.188, 0.179, 13.707], [10.384, 3.536, 23.952], [3.491, 9.185, 18.697], [6.821, 0.042, 20.328], [10.382, 10.227, 22.427], [5.133, 9.108, 22.14], [6.956, 7.764, 20.16], [5.227, 6.633, 19.815], [5.132, 6.386, 21.94], [5.133, 3.857, 22.13], [6.88, 3.537, 23.95], [3.379, 0.01, 20.301], [8.632, 9.112, 22.134], [5.064, 1.514, 19.849], [6.882, 4.975, 22.42], [10.385, 6.343, 23.892], [10.38, 1.093, 23.904], [1.617, 2.497, 18.231], [1.631, 9.107, 22.135], [10.47, 5.268, 20.214], [3.434, 5.213, 20.038], [1.632, 7.634, 23.524], [1.694, 10.25, 18.322], [1.415, 4.944, 15.975], [8.633, 3.862, 22.138], [10.304, 0.004, 20.199], [10.223, 0.48, 16.657], [8.65, 5.295, 18.342], [6.84, 9.335, 18.733], [5.14, 1.136, 21.943], [8.632, 6.389, 21.938], [3.379, 8.783, 23.954], [8.407, 0.144, 18.308], [3.38, 7.791, 20.198], [0.09, 3.493, 16.371], [6.895, 4.031, 18.739], [1.632, 2.388, 23.529], [8.794, 6.725, 19.791], [5.132, 7.636, 23.527], [1.392, 5.16, 18.009], [1.565, 9.761, 14.668], [10.384, 4.973, 22.421], [3.383, 6.34, 23.896], [1.637, 6.384, 21.938], [10.381, 8.784, 23.951], [3.382, 10.221, 22.426], [10.168, 9.397, 18.115], [6.882, 6.343, 23.895], [6.883, 8.785, 23.953], [8.633, 1.141, 21.943], [1.581, 1.236, 19.839], [1.634, 3.855, 22.134], [8.42, 8.093, 18.225], [3.384, 3.534, 23.951], [3.383, 4.973, 22.421], [8.632, 7.639, 23.522], [5.134, 2.389, 23.525], [3.385, 1.092, 23.895], [8.597, 1.414, 19.873], [1.628, 1.134, 21.946], [5.261, 8.108, 18.366], [1.75, 6.53, 12.222], [6.883, 10.227, 22.428], [10.256, 3.864, 18.449], [0.13, 7.772, 19.498], [6.874, 5.233, 20.346], [8.633, 2.389, 23.529], [6.841, 9.547, 16.408], [10.305, 2.535, 19.972], [6.887, 1.094, 23.903], [10.423, 5.739, 14.758], [6.875, 2.541, 20.156], [1.767, 6.525, 19.696], [3.298, 2.478, 20.057], [6.911, 7.069, 16.423], [4.935, 9.456, 11.383], [2.756, 7.283, 17.897], [5.046, 0.161, 18.279], [3.561, 9.133, 16.556], [5.913, 1.721, 15.569], [8.693, 7.484, 14.434], [3.275, 3.773, 18.503], [4.688, 6.738, 15.844], [8.557, 8.871, 12.922], [5.088, 4.054, 14.702], [8.173, 1.295, 16.017], [5.144, 2.994, 18.334], [1.615, 1.289, 16.161], [0.472, 7.945, 14.808], [2.579, 0.318, 10.644], [5.139, 10.403, 15.877], [0.018, 8.254, 16.599], [5.749, 5.576, 18.098]]}, "structure_after_r2SCAN": {"cell_angstrom": [10.5, 10.5, 29.0], "elements": "O O O O O O Si Si O Si Si O Si Si O O O Si O O O O O Si O Si O O O O O O Si O O Si Si Si O Si O O O O Si O O O Si O O Si Si Si O Si O O O Si O Si O O O Si O O O Si O O O Hf O Hf O O Hf O O O O O Hf Hf O O O O O O Hf O Hf O O O O Hf O O O O O O Hf Hf Hf Hf O O Hf O O O Hf Hf O O O Hf O O O Hf Hf Hf O Hf O O O Hf Hf O O Hf O O O O O Hf O Nd O O O O O O Sc O Sc Nd Nd O Nd Sc O Sc O O", "tags": "01001011010111000000111110000110010111011001010100001110001000111111111121122112221212221211211211112221111212112222212221212222212112111211211111111111111111111111", "positions_angstrom": [[6.141, 8.973, 7.341], [8.997, 5.091, 12.716], [9.391, 1.949, 9.101], [10.166, 5.298, 6.295], [1.106, 7.935, 9.998], [6.963, 2.756, 8.454], [8.339, 3.216, 9.212], [9.574, 1.196, 12.363], [1.742, 6.793, 5.523], [4.223, 10.409, 10.349], [8.683, 5.002, 6.901], [8.802, 0.368, 11.17], [8.045, 3.821, 12.323], [2.105, 1.545, 11.581], [5.403, 3.307, 6.496], [3.148, 7.397, 7.7], [1.824, 9.548, 8.024], [3.17, 6.574, 6.295], [3.683, 3.306, 8.474], [4.172, 9.455, 9.09], [4.484, 7.124, 12.662], [8.809, 2.492, 12.967], [6.573, 3.959, 12.864], [4.181, 2.858, 9.998], [2.511, 9.022, 12.171], [0.199, 6.823, 6.045], [8.494, 9.266, 6.617], [4.538, 7.1, 5.567], [6.724, 8.22, 5.046], [2.861, 2.852, 10.992], [3.63, 3.489, 15.875], [7.877, 6.436, 6.68], [0.592, 8.653, 8.611], [3.602, 5.706, 10.717], [10.077, 9.801, 9.095], [9.03, 0.419, 9.546], [1.344, 8.022, 11.602], [5.592, 7.912, 11.743], [7.638, 0.006, 8.855], [9.251, 5.642, 14.221], [4.469, 10.242, 13.879], [3.407, 5.007, 6.547], [8.854, 4.558, 8.475], [2.631, 6.827, 15.09], [5.357, 8.448, 5.984], [8.091, 5.017, 15.195], [4.016, 9.436, 6.326], [3.322, 4.81, 13.473], [8.147, 7.855, 5.835], [7.968, 3.675, 6.216], [6.979, 1.038, 6.508], [7.304, 10.127, 7.329], [3.342, 5.978, 12.332], [5.073, 5.516, 10.011], [2.509, 1.112, 13.104], [4.506, 4.257, 7.462], [0.11, 7.644, 7.447], [5.345, 5.358, 8.376], [6.961, 8.188, 12.528], [3.329, 9.028, 7.775], [9.567, 7.525, 5.067], [6.842, 2.643, 6.844], [8.125, 3.583, 10.736], [10.493, 8.366, 12.408], [4.888, 1.378, 10.088], [2.959, 9.995, 13.418], [5.296, 3.946, 10.457], [9.083, 2.668, 17.646], [5.91, 6.821, 10.515], [3.876, 7.372, 15.985], [0.485, 1.65, 11.678], [9.481, 0.175, 13.622], [10.995, 3.461, 23.537], [4.081, 9.105, 18.284], [7.399, -0.01, 19.955], [10.993, 10.151, 22.012], [5.744, 9.033, 21.724], [7.525, 7.701, 19.819], [5.794, 6.533, 19.418], [5.743, 6.311, 21.525], [5.744, 3.781, 21.715], [7.491, 3.462, 23.534], [4.011, -0.069, 19.883], [9.243, 9.036, 21.719], [5.676, 1.454, 19.431], [7.493, 4.9, 22.005], [10.996, 6.267, 23.477], [10.991, 1.018, 23.489], [2.19, 2.417, 17.861], [2.242, 9.031, 21.72], [11.124, 5.17, 19.772], [4.03, 5.144, 19.617], [2.242, 7.559, 23.109], [2.314, 10.167, 17.916], [2.135, 4.758, 15.313], [9.244, 3.786, 21.723], [10.896, -0.063, 19.779], [10.764, 0.375, 16.385], [9.288, 5.194, 17.964], [7.409, 9.232, 18.44], [5.751, 1.06, 21.528], [9.243, 6.314, 21.522], [3.99, 8.707, 23.539], [8.907, 0.045, 17.929], [3.991, 7.718, 19.784], [0.811, 3.291, 15.843], [7.541, 3.962, 18.318], [2.243, 2.312, 23.114], [9.385, 6.63, 19.38], [5.743, 7.56, 23.112], [2.044, 5.054, 17.495], [1.951, 9.599, 14.597], [10.996, 4.898, 22.006], [3.994, 6.264, 23.481], [2.248, 6.308, 21.523], [10.992, 8.708, 23.536], [3.993, 10.145, 22.011], [10.731, 9.338, 17.753], [7.493, 6.268, 23.48], [7.494, 8.709, 23.538], [9.244, 1.066, 21.528], [2.193, 1.148, 19.434], [2.245, 3.779, 21.719], [8.924, 7.99, 17.825], [3.995, 3.459, 23.536], [3.994, 4.897, 22.006], [9.242, 7.564, 23.107], [5.745, 2.314, 23.11], [3.996, 1.017, 23.48], [9.214, 1.36, 19.46], [2.239, 1.059, 21.531], [5.872, 8.0, 17.95], [1.83, 6.616, 12.268], [7.494, 10.151, 22.013], [10.92, 3.784, 17.973], [0.683, 7.689, 19.154], [7.484, 5.16, 19.927], [9.244, 2.313, 23.114], [7.411, 9.512, 15.753], [10.903, 2.476, 19.54], [7.498, 1.019, 23.488], [10.837, 5.602, 14.574], [7.504, 2.48, 19.73], [2.333, 6.429, 19.249], [3.904, 2.393, 19.645], [7.307, 7.067, 16.116], [5.068, 9.422, 11.324], [3.284, 7.254, 17.528], [5.671, 0.068, 17.85], [4.267, 8.959, 16.122], [6.459, 1.773, 15.33], [9.012, 7.292, 14.364], [3.844, 3.688, 18.082], [5.133, 6.456, 15.536], [8.685, 8.819, 13.079], [5.684, 3.962, 14.874], [8.717, 1.174, 15.754], [5.758, 2.939, 17.931], [2.135, 1.262, 15.816], [0.897, 7.787, 14.578], [2.66, 0.362, 10.618], [5.679, 10.435, 15.507], [0.546, 8.067, 16.364], [6.355, 5.487, 17.693]]}, "notes_on_the_results": {"known_limit": "Where our DFT code holds a lanthanide's 4f shell in the core, it uses pslibrary's PAW files with an added f projector. That projector was set by agreement with VASP, so a repeat in VASP isn't wholly independent. "}, "run_times": ["melt and quench of 2 cells with the learned potential PET-MAD, 64 runs (164 atoms): 2,202 to 6,378 s each on 4 vCPUs (AMD EPYC, Intel Xeon).", "r²SCAN relaxation in our DFT code, 128 runs (164 atoms): 132 to 704 s each on 16 vCPUs (AMD EPYC, Intel Xeon).", "HSE06 single point in our DFT code, 4 runs (164 atoms): 435 to 778 s each on 16 vCPUs (AMD EPYC)."]}